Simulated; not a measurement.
{"guest": "Cl", "face": "Al₃Ta(110)", "about": "Cl in place of Al, from the face inwards. That bears on whether it gathers at the face of a growing film of Al3Ta, or is buried in it. The face was cut from the crystal with a = 3.85, c = 8.55 Å, with Al outermost.", "method": "Plane-wave PAW DFT in VASP 6.6.1, with its usual datasets at 450 eV. rev-vdW-DF2 made the structures, from the proposals of the learned potential PET-MAD. RPBE, BEEF-vdW and r²SCAN+rVV10 are single points on those, with all lengths scaled to each one's own lattice. The face is an ideal one, in a small cell with no other defect, and energies are electronic unless they say otherwise. The slab is Al42Ta12, 10.8 Å thick with its lowest 18 atoms held, in a cell of 0.70 nm² by 24.4 Å. Its k-mesh is 3×3 for structures and 4×4 shifted for energies, which are extrapolated from a Gaussian smearing of 0.2 eV, and have a dipole correction. The slab's runs have no spin, and each state was tested for a magnet from one start in rev-vdW-DF2. Against rev-vdW-DF2's, lengths are +0.9% in RPBE, +0.2% in BEEF-vdW, -0.5% in r²SCAN+rVV10. The guest is counted from HCl less ½ H2, in the gas, and the atom that it replaces from solid Al, which needn't be in equilibrium with this compound.", "search": "One Al atom was replaced in each of 4 of its planes, which belong to 2 unlike sublattices. Energies are compared within each. At each site, PET-MAD relaxed 32 starts up to 1.5 Å off the site, and DFT the lowest one or two that stayed within 2.4 Å of it and left the other atoms on theirs. Any structure in which whole planes of the film had slid was set aside, even if lower, since these values are for the unfaulted film. The guest may be lower between the atoms, on top of the face, or where a neighbour has filled the site, none of which is sought here, and nor is any barrier.", "known_errors": ["Our check against measurements, mostly quoted ones, had only lone atoms in pure metals, with no halogen and only two on a lattice site. It added the interstitials' zero-point energies. For the deepest H's energy against the enthalpy of solution in the bulk, in 14 cases (H), rev-vdW-DF2 was off by a mean 0.11 eV (24% of their mean size), and by 21% in the changes between them, which met our mark. The first figure is 42% in RPBE, 52% in BEEF-vdW and 23% in r²SCAN+rVV10. For the face's state against the deepest, beside the enthalpy of segregation, in 15 cases (C, S, Si and H), rev-vdW-DF2 was off by a mean 0.29 eV (23% of their mean size), and by 56% in the changes between them, which missed our mark. The first figure is 25% in RPBE, 25% in BEEF-vdW and 30% in r²SCAN+rVV10. Those on a lattice site were off by 0.70 eV (50%) and 0.75 eV (79%), against measurements that we had marked beforehand as weak.", "In random samples, the differences between a case's states and tops moved by a mean 0.01 eV (1% of their mean size) and at most 0.10 eV, in 174 cases, with two more k-points each way in rev-vdW-DF2. Lone atoms' formation energies then moved by a mean 0.01 eV (1% of their mean size) and at most 0.14 eV, in 171 cases. The Bader charges' grid wasn't tested.", "Our DFT code, a second code with its own datasets, differed on the energies between states and tops by a mean 0.02 eV (1% of their mean size) and at most 0.14 eV, in 122 cases, and in r²SCAN+rVV10 by a mean 0.02 eV (1% of their mean size) and at most 0.15 eV, in 122 cases. It didn't repeat the formation energies.", "On lattice sites, a larger slab moved those differences in rev-vdW-DF2 by a mean 0.11 eV (13% of their mean size) and at most 0.53 eV, in 18 cases, and the formation energies by a mean 0.09 eV (5% of their mean size) and at most 0.59 eV, in 20 cases.", "Between the atoms, a larger slab moved those differences in rev-vdW-DF2 by a mean 0.08 eV (4% of their mean size) and at most 0.37 eV, in 9 cases, and the formation energies by a mean 0.05 eV (4% of their mean size) and at most 0.20 eV, in 9 cases.", "With three times the starts, on the same potential, 1 of 119 states and 1 of 15 tops were new or over 0.05 eV lower."], "sites": [{"site_under_the_outermost_atoms_Å": 0.0, "sublattice": "A", "the_guest_lies": "beside or over the vacancy, rather than in it", "formation_energy_eV": {"rev-vdW-DF2": -0.25, "RPBE": 0.15, "BEEF-vdW": -0.11, "r²SCAN+rVV10": -0.11, "range": "0.40 eV, 258% of their mean size", "signs": "differ"}, "energy_over_that_at_5.3_Å_eV": {"rev-vdW-DF2": -3.75, "RPBE": -4.07, "BEEF-vdW": -4.11, "r²SCAN+rVV10": -4.3, "range": "0.55 eV, 14% of their mean size", "signs": "agree"}, "in_rev-vdW-DF2": {"move_off_the_site_Å": 1.93, "height_over_the_clean_face's_outermost_atoms_Å": 1.18, "nearest_neighbours_Å": {"Al": [2.22]}, "bader_charge_e": -0.8, "largest_move_of_a_film_atom_Å": 0.23, "it_and_its_neighbours_Å": "Cl 0.00 0.00 1.18; Al -0.94 -1.62 -0.01"}}, {"site_under_the_outermost_atoms_Å": 1.1, "sublattice": "B", "outcome": "No minimum was found with the guest on that site. DFT's starts ended 3 with the guest over 2.4 Å from the site."}, {"site_under_the_outermost_atoms_Å": 4.0, "sublattice": "B", "the_guest_lies": "in the site", "formation_energy_eV": {"rev-vdW-DF2": 3.38, "RPBE": 4.09, "BEEF-vdW": 3.84, "r²SCAN+rVV10": 3.95, "range": "0.71 eV, 19% of their mean size", "signs": "agree"}, "in_rev-vdW-DF2": {"move_off_the_site_Å": 0.35, "height_over_the_clean_face's_outermost_atoms_Å": -3.62, "nearest_neighbours_Å": {"Ta": [2.43, 2.69, 2.69], "Al": [2.82, 2.82, 2.82, 2.82]}, "bader_charge_e": -0.93, "largest_move_of_a_film_atom_Å": 0.11, "it_and_its_neighbours_Å": "Cl 0.00 0.00 -3.62; Ta 0.00 0.00 -1.19; Ta 0.00 2.67 -3.94; Ta 0.00 -2.67 -3.94; Al 2.22 1.39 -2.58; Al 2.22 -1.39 -2.58; Al -2.22 -1.39 -2.58; Al -2.22 1.39 -2.58"}}, {"site_under_the_outermost_atoms_Å": 5.3, "sublattice": "A", "the_guest_lies": "in the site", "formation_energy_eV": {"rev-vdW-DF2": 3.5, "RPBE": 4.22, "BEEF-vdW": 4.0, "r²SCAN+rVV10": 4.19, "range": "0.72 eV, 18% of their mean size", "signs": "agree"}, "in_rev-vdW-DF2": {"move_off_the_site_Å": 0.45, "height_over_the_clean_face's_outermost_atoms_Å": -5.28, "nearest_neighbours_Å": {"Ta": [2.52, 2.54], "Al": [2.73, 2.75, 2.8, 2.8, 2.82, 2.82]}, "bader_charge_e": -0.94, "largest_move_of_a_film_atom_Å": 0.22, "it_and_its_neighbours_Å": "Cl 0.00 0.00 -5.28; Ta -1.70 1.33 -3.97; Ta -1.70 -1.31 -6.64; Al -1.88 -1.42 -3.89; Al -1.84 1.44 -6.74; Al 0.47 -0.02 -2.52; Al 0.48 -2.76 -5.31; Al 0.45 0.03 -8.07; Al 0.49 2.78 -5.35"}}], "run_times": ["rev-vdW-DF2 single points on a crystal at several volumes in VASP, 2 runs (1 to 4 atoms): 364 to 444 s each on 16 vCPUs (AMD EPYC).", "RPBE single points on a crystal at several volumes in VASP, 2 runs (1 to 4 atoms): 19 to 73 s each on 16 vCPUs (AMD EPYC).", "BEEF-vdW single points on a crystal at several volumes in VASP, 2 runs (1 to 4 atoms): 347 to 571 s each on 16 vCPUs (AMD EPYC).", "r²SCAN+rVV10 single points on a crystal at several volumes in VASP, 2 runs (1 to 4 atoms): 100 to 232 s each on 16 vCPUs (AMD EPYC).", "a search with the learned potential PET-MAD, 5 runs (54 atoms): 43 to 64 s each on 16 vCPUs (AMD EPYC, Intel Xeon).", "rev-vdW-DF2 relaxation of a slab in VASP, with the learned potential PET-MAD choosing the steps, 9 runs (54 atoms): 358 to 1,072 s each on 16 vCPUs (AMD EPYC).", "rev-vdW-DF2 single point on a slab in VASP, with Bader's charges by critic2, 4 runs (54 atoms): 335 to 413 s each on 16 vCPUs (AMD EPYC, Intel Xeon).", "RPBE, BEEF-vdW and r²SCAN+rVV10 single points on a slab in VASP, 4 runs (54 atoms): 1,260 to 2,576 s each on 16 vCPUs (AMD EPYC, Intel Xeon).", "rev-vdW-DF2 test for spin in VASP, 4 runs (54 atoms): 876 to 972 s each on 16 vCPUs (AMD EPYC, Intel Xeon).", "rev-vdW-DF2 relaxation of a molecule, and its single points in four functionals, in VASP, 2 runs (2 atoms): 132 to 182 s each on 16 vCPUs (AMD EPYC)."]}